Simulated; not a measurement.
{"formula": "Pd3AgZn4", "space_group": "Pmmm", "property": "optical response and colour of a metal", "method": {"name": "r²SCAN", "program": "dft", "known_error": "In our tests on 21 metals, its reflectance near 633 nm missed the measured one by 4 percentage points in the median, but by 19 to 28 in copper, TiN and AuAl₂, and in an earlier test by 38 in VN."}, "notes": ["The spectrum is that of independent particles, without local fields or spin–orbit coupling. The free electrons' damping isn't calculated, but taken as 0.1 eV. The transitions between bands are smeared by 0.1 eV, and their lifetimes, which would smooth peaks and dips, are left out.", "A reflectance is a flat surface's at normal incidence, and the colour is that of its mirror reflection in daylight. They and ε are means over polarisations. The film is free-standing and has that mean ε, and the sunlight is AM1.5G. The sphere is far smaller than the wavelength, and a value for a range is a mean over photon energy.", "The lowest plasmon is taken as the first energy at which ε₁ rises through zero with an ε₂ under 2, or under 5 if that zero is sharp."], "structure": {"cell": {"a": 2.935, "b": 4.409, "c": 8.842}, "sites": [["Pd", "1a", 0, 0, 0], ["Pd", "2r", 0, 0.5, 0.2498], ["Ag", "1c", 0, 0, 0.5], ["Zn", "1f", 0.5, 0.5, 0], ["Zn", "1h", 0.5, 0.5, 0.5], ["Zn", "2s", 0.5, 0, 0.2421]], "relaxed_in": "r²SCAN", "starting_structure": "a calculated one from the Alexandria database"}, "values": {"unscreened_plasma_energy_of_free_electrons_eV": 7.19, "least_unscreened_plasma_energy_over_polarisations_eV": 6.21, "polarisation_of_plasmon_and_onset": "along b", "lowest_plasmon_eV": null, "interband_onset_eV": null, "reflectance_percent": {"450 nm": 50, "550 nm": 63, "633 nm": 76, "650 nm": 78}, "permittivity_at_633_nm": {"ε1": -11, "ε2": 5.9}, "interband_ε2": {"0.5 eV": 94, "0.75 eV": 29, "1 eV": 13, "1.25 eV": 8.7, "1.5 eV": 6.0, "2 eV": 5.3, "3 eV": 6.1, "5 eV": 5.9}, "plasmonic_quality_−ε1/ε2_at_633_nm": 1.8, "colour_CIELAB": {"L*": 84, "a*": 4, "b*": 14, "C*": 15}, "sunlight_absorbed_by_an_opaque_piece_percent": 24, "daylight_through_a_10_nm_film_percent": 48, "width_of_hyperbolic_range_eV": 0.0, "absorption_of_a_small_sphere_in_water_um2_per_um3": {"400 to 700 nm": 34, "700 to 1350 nm": 2.4}, "mean_interband_ε2_from_800_to_2500_nm": 23}, "ground_state": {"method": "r²SCAN", "program": "dft", "energy_above_hull_meV_per_atom": 27, "magnetic_order": "none"}, "notes_on_the_results": {"notes": ["The free electrons' plasma energy is 7.19 eV (6.2 along a, 7.8 along b and 7.4 along c). The plasmon is given for light polarised along b, where the crystal conducts best. That polarisation's ε₁ first rises through zero at 3.59 eV, but with an ε₂ of 5.7 that is too damped to count as a plasmon. That polarisation has no plasmon up to 24 eV.", "Up to 8 eV, the mean ε₂ of the transitions between bands has a local peak of 7.2 at 4.3 eV. For light polarised along b, the ε₂ of the transitions between bands is already over 1 at 0.3 eV, the lowest energy that is looked at, so no onset is given.", "At 633 nm, by axis, ε is −6.4 + 9.1i along a, −12 + 4.1i along b and −13 + 4.6i along c. Depending on the polarisation, it reflects 60% along a, 85% along b and 84% along c, a contrast of 25 points.", "The absorption of a small sphere of it in water has no strong, clear peak between 0.5 and 5 eV, but rises to 73 μm² per μm³ by 5 eV. The sphere's plasmon needs ε₁ near −3.5 and a small ε₂.", "From 4.26 eV to 5.47 eV, ε₁ is negative for one polarisation and positive for another, and that is the widest of several such stretches. But to count as hyperbolic it has to be larger in size than ε₂ in both, and no such range is 0.05 eV wide. Within that stretch it comes nearest at 4.84 eV, where ε is 0.70 + 6.5i along a, −1.1 + 6.0i along b and −1.1 + 5.9i along c."]}, "run_times": {"this_property": ["r²SCAN single point with independent-particle optics (8 atoms, 512 k-points, 113 bands, k·p interpolation between the k-points): 3.4 min on 4 vCPUs (Intel Xeon)."]}}